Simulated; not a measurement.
{"material": "amorphous Nd₂O₃ on GaN", "family": "amorphous insulators on GaN and silicon carbide", "design": {"channel": "GaN", "host": "Nd", "guest": null, "share": 0.5, "nitrogen": 0}, "what": "one periodic stack of amorphous Nd₂O₃ and GaN(0001), with two interfaces", "formula": "Ga120Nd40H18N120O69", "method": "Quenched from the melt with the learned potential PET-MAD, and partly relaxed in r²SCAN (our DFT code) with the channel's inner planes held. The barriers use this stack's line-up, HSE06 edges for the channel, and dielectric-dependent PBE0 edges for the vibrating glass. The channel is two mirrored halves, whose backs are capped with hydrogen and face each other across a gap.", "check_against_measurements": {"summary": "Barriers for holes were compared with 18 photoemission values from three groups, mostly of simple oxides on GaN. A change of insulator within one group's values was 0.63 eV off, against 1.03 eV for predicting no change, but among the metal oxides alone it was hardly better than predicting no change. Barriers for electrons failed the same check (1.6 eV off, no better than no change), and oxynitrides, the interface's own dipole and the other properties are unchecked.", "properties": {"barrier for holes": {"bar": "missed, with an error in a change of 0.63 eV, where 0.5 was allowed and predicting no change gives 1.03", "least_change_taken_as_resolved": "0.65 eV"}}, "failed": {"barrier for electrons": "an error in a change of 1.63 eV, against a bar of 0.50 and 1.60 for predicting no change"}}, "known_limit": "Against 12 measured cases on GaN and SiC, ten of this method's conduction edges were within about 0.8 eV, as often high as low. MgO's was about 3 eV too low, and that of an oxide of Al and Ti 1.5 eV too high. So a change in the barrier for electrons between insulators was no better than predicting none. Where our DFT code holds a lanthanide's 4f shell in the core, it uses pslibrary's PAW files with an added f projector. That projector was set by agreement with VASP, so a repeat in VASP isn't wholly independent.", "caveats": ["The learned potential treated Nd as La. DFT has Nd with its 4f shell in the core, so the edges leave out any 4f levels.", "By our own rule, a cell is partly crystallised if its cations' strongest Bragg peak is over half a perfect crystal's. Glassy ones have 0.15 to 0.4 of it, and some lie between.", "The hybrid's gaps of these glasses can miss those of real films by about 2 eV either way. Silica's is 9.9 eV against a measured 8.9 (Afanas'ev and Stesmans, 2000), and MgO's barriers on GaN are 2.3 eV for holes and 0.1 for electrons, against a measured 1.2 and 2.8 (Supardan and colleagues, 2019)."], "quench_ps": 13.8, "partly_crystallised": false, "strongest_bragg_peak_of_the_cations": 0.476, "barriers_ev": {"electrons": 1.197, "holes": 0.602}, "r2scan_gap_at_one_k_point_ev": 2.226, "largest_force_left_ev_angstrom": 0.361, "structure_from_learned_potential": {"lattice_angstrom": [[9.567, 5.524, 0.0], [-9.567, 5.524, 0.0], [0.0, 0.0, 49.396]], "sites_fractional": [["Ga", 0.9928, 0.5021, 0.5715], ["Ga", 0.1758, 0.8395, 0.5713], ["Ga", 0.9997, 0.0003, 0.5673], ["Ga", 0.1608, 0.3298, 0.5713], ["Ga", 0.3244, 0.6583, 0.5603], ["Ga", 0.3376, 0.1683, 0.566], ["Ga", 0.5023, 0.5029, 0.5709], ["Ga", 0.6586, 0.8461, 0.5671], ["Ga", 0.516, 0.9932, 0.5651], ["Ga", 0.6633, 0.3279, 0.5685], ["Ga", 0.8344, 0.6719, 0.5706], ["Ga", 0.8322, 0.1647, 0.5607], ["N", 0.1601, 0.6649, 0.5562], ["N", 0.3446, 0.9989, 0.5557], ["N", 0.1669, 0.1687, 0.5551], ["N", 0.3293, 0.4931, 0.5563], ["N", 0.4891, 0.8205, 0.5511], ["N", 0.5032, 0.3388, 0.5549], ["N", 0.6677, 0.6772, 0.5574], ["N", 0.8323, 0.9989, 0.5531], ["N", 0.6681, 0.167, 0.5526], ["N", 0.8288, 0.5013, 0.5565], ["N", 0.0062, 0.8346, 0.5563], ["N", 0.9984, 0.3372, 0.5563], ["Ga", 0.1634, 0.667, 0.5153], ["Ga", 0.3339, 0.9991, 0.5157], ["Ga", 0.1665, 0.1672, 0.5157], ["Ga", 0.3336, 0.4965, 0.5154], ["Ga", 0.5, 0.8328, 0.5127], ["Ga", 0.501, 0.3346, 0.5156], ["Ga", 0.6671, 0.6676, 0.5167], ["Ga", 0.8336, 0.9984, 0.5139], ["Ga", 0.6658, 0.1677, 0.5136], ["Ga", 0.8326, 0.5004, 0.5165], ["Ga", 0.0006, 0.8328, 0.5163], ["Ga", 0.0022, 0.3362, 0.5155], ["N", 0.0, 0.5, 0.5025], ["N", 0.1667, 0.8333, 0.5025], ["N", 0.0, 0.0, 0.5025], ["N", 0.1667, 0.3333, 0.5025], ["N", 0.3333, 0.6667, 0.5025], ["N", 0.3333, 0.1667, 0.5025], ["N", 0.5, 0.5, 0.5025], ["N", 0.6667, 0.8333, 0.5025], ["N", 0.5, 0.0, 0.5025], ["N", 0.6667, 0.3333, 0.5025], ["N", 0.8333, 0.6667, 0.5025], ["N", 0.8333, 0.1667, 0.5025], ["Ga", 0.0, 0.5, 0.4629], ["Ga", 0.1667, 0.8333, 0.4629], ["Ga", 0.0, 0.0, 0.4629], ["Ga", 0.1667, 0.3333, 0.4629], ["Ga", 0.3333, 0.6667, 0.4629], ["Ga", 0.3333, 0.1667, 0.4629], ["Ga", 0.5, 0.5, 0.4629], ["Ga", 0.6667, 0.8333, 0.4629], ["Ga", 0.5, 0.0, 0.4629], ["Ga", 0.6667, 0.3333, 0.4629], ["Ga", 0.8333, 0.6667, 0.4629], ["Ga", 0.8333, 0.1667, 0.4629], ["N", 0.1667, 0.6667, 0.4499], ["N", 0.3333, 1.0, 0.4499], ["N", 0.1667, 0.1667, 0.4499], ["N", 0.3333, 0.5, 0.4499], ["N", 0.5, 0.8333, 0.4499], ["N", 0.5, 0.3333, 0.4499], ["N", 0.6667, 0.6667, 0.4499], ["N", 0.8333, 1.0, 0.4499], ["N", 0.6667, 0.1667, 0.4499], ["N", 0.8333, 0.5, 0.4499], ["N", 0.0, 0.8333, 0.4499], ["N", 1.0, 0.3333, 0.4499], ["Ga", 0.1667, 0.6667, 0.4103], ["Ga", 0.3333, 1.0, 0.4103], ["Ga", 0.1667, 0.1667, 0.4103], ["Ga", 0.3333, 0.5, 0.4103], ["Ga", 0.5, 0.8333, 0.4103], ["Ga", 0.5, 0.3333, 0.4103], ["Ga", 0.6667, 0.6667, 0.4103], ["Ga", 0.8333, 1.0, 0.4103], ["Ga", 0.6667, 0.1667, 0.4103], ["Ga", 0.8333, 0.5, 0.4103], ["Ga", 0.0, 0.8333, 0.4103], ["Ga", 1.0, 0.3333, 0.4103], ["N", 0.0, 0.5, 0.3973], ["N", 0.1667, 0.8333, 0.3973], ["N", 0.0, 0.0, 0.3973], ["N", 0.1667, 0.3333, 0.3973], ["N", 0.3333, 0.6667, 0.3973], ["N", 0.3333, 0.1667, 0.3973], ["N", 0.5, 0.5, 0.3973], ["N", 0.6667, 0.8333, 0.3973], ["N", 0.5, 0.0, 0.3973], ["N", 0.6667, 0.3333, 0.3973], ["N", 0.8333, 0.6667, 0.3973], ["N", 0.8333, 0.1667, 0.3973], ["Ga", 0.0, 0.5, 0.3577], ["Ga", 0.1667, 0.8333, 0.3577], ["Ga", 0.0, 0.0, 0.3577], ["Ga", 0.1667, 0.3333, 0.3577], ["Ga", 0.3333, 0.6667, 0.3577], ["Ga", 0.3333, 0.1667, 0.3577], ["Ga", 0.5, 0.5, 0.3577], ["Ga", 0.6667, 0.8333, 0.3577], ["Ga", 0.5, 0.0, 0.3577], ["Ga", 0.6667, 0.3333, 0.3577], ["Ga", 0.8333, 0.6667, 0.3577], ["Ga", 0.8333, 0.1667, 0.3577], ["N", 0.1667, 0.6667, 0.3447], ["N", 0.3333, 1.0, 0.3447], ["N", 0.1667, 0.1667, 0.3447], ["N", 0.3333, 0.5, 0.3447], ["N", 0.5, 0.8333, 0.3447], ["N", 0.5, 0.3333, 0.3447], ["N", 0.6667, 0.6667, 0.3447], ["N", 0.8333, 1.0, 0.3447], ["N", 0.6667, 0.1667, 0.3447], ["N", 0.8333, 0.5, 0.3447], ["N", 0.0, 0.8333, 0.3447], ["N", 1.0, 0.3333, 0.3447], ["H", 0.3333, 1.0, 0.3241], ["H", 0.1667, 0.1667, 0.3241], ["H", 0.3333, 0.5, 0.3241], ["H", 0.5, 0.8333, 0.3241], ["H", 0.6667, 0.6667, 0.3241], ["H", 0.6667, 0.1667, 0.3241], ["H", 0.8333, 0.5, 0.3241], ["H", 0.0, 0.8333, 0.3241], ["H", 1.0, 0.3333, 0.3241], ["Ga", 0.0012, 0.4959, 0.9975], ["Ga", 0.1659, 0.8354, 0.997], ["Ga", 0.0007, 0.9993, 0.9998], ["Ga", 0.1786, 0.3348, 0.9991], ["Ga", 0.3424, 0.6677, 0.9998], ["Ga", 0.3304, 0.1643, 0.0087], ["Ga", 0.4997, 0.499, 0.0102], ["Ga", 0.6714, 0.8348, 0.9994], ["Ga", 0.504, 0.9987, 0.9982], ["Ga", 0.6619, 0.3272, 0.9985], ["Ga", 0.8338, 0.6602, 0.9994], ["Ga", 0.8356, 0.1655, 0.9989], ["N", 0.1699, 0.668, 0.0105], ["N", 0.3352, 0.9984, 0.0123], ["N", 0.165, 0.1648, 0.0147], ["N", 0.3338, 0.5003, 0.0151], ["N", 0.5051, 0.8353, 0.0129], ["N", 0.4997, 0.331, 0.0146], ["N", 0.6691, 0.6658, 0.0135], ["N", 0.8352, 0.9994, 0.0131], ["N", 0.6678, 0.1655, 0.0122], ["N", 0.8321, 0.4925, 0.012], ["N", 0.9994, 0.8303, 0.0122], ["N", 0.007, 0.3327, 0.0114], ["Ga", 0.1664, 0.6665, 0.0512], ["Ga", 0.3335, 0.9963, 0.053], ["Ga", 0.1638, 0.1665, 0.054], ["Ga", 0.3303, 0.5001, 0.0543], ["Ga", 0.501, 0.8338, 0.0523], ["Ga", 0.5021, 0.3325, 0.055], ["Ga", 0.6704, 0.6703, 0.0537], ["Ga", 0.8336, 0.0006, 0.0524], ["Ga", 0.6672, 0.1661, 0.0519], ["Ga", 0.8339, 0.4989, 0.0518], ["Ga", 0.0006, 0.8333, 0.052], ["Ga", 0.0003, 0.3334, 0.0516], ["N", 0.0, 0.5, 0.0655], ["N", 0.1667, 0.8333, 0.0655], ["N", 0.0, 0.0, 0.0655], ["N", 0.1667, 0.3333, 0.0655], ["N", 0.3333, 0.6667, 0.0655], ["N", 0.3333, 0.1667, 0.0655], ["N", 0.5, 0.5, 0.0655], ["N", 0.6667, 0.8333, 0.0655], ["N", 0.5, 0.0, 0.0655], ["N", 0.6667, 0.3333, 0.0655], ["N", 0.8333, 0.6667, 0.0655], ["N", 0.8333, 0.1667, 0.0655], ["Ga", 0.0, 0.5, 0.1052], ["Ga", 0.1667, 0.8333, 0.1052], ["Ga", 0.0, 0.0, 0.1052], ["Ga", 0.1667, 0.3333, 0.1052], ["Ga", 0.3333, 0.6667, 0.1052], ["Ga", 0.3333, 0.1667, 0.1052], ["Ga", 0.5, 0.5, 0.1052], ["Ga", 0.6667, 0.8333, 0.1052], ["Ga", 0.5, 0.0, 0.1052], ["Ga", 0.6667, 0.3333, 0.1052], ["Ga", 0.8333, 0.6667, 0.1052], ["Ga", 0.8333, 0.1667, 0.1052], ["N", 0.1667, 0.6667, 0.1181], ["N", 0.3333, 1.0, 0.1181], ["N", 0.1667, 0.1667, 0.1181], ["N", 0.3333, 0.5, 0.1181], ["N", 0.5, 0.8333, 0.1181], ["N", 0.5, 0.3333, 0.1181], ["N", 0.6667, 0.6667, 0.1181], ["N", 0.8333, 1.0, 0.1181], ["N", 0.6667, 0.1667, 0.1181], ["N", 0.8333, 0.5, 0.1181], ["N", 0.0, 0.8333, 0.1181], ["N", 1.0, 0.3333, 0.1181], ["Ga", 0.1667, 0.6667, 0.1577], ["Ga", 0.3333, 1.0, 0.1577], ["Ga", 0.1667, 0.1667, 0.1577], ["Ga", 0.3333, 0.5, 0.1577], ["Ga", 0.5, 0.8333, 0.1577], ["Ga", 0.5, 0.3333, 0.1577], ["Ga", 0.6667, 0.6667, 0.1577], ["Ga", 0.8333, 1.0, 0.1577], ["Ga", 0.6667, 0.1667, 0.1577], ["Ga", 0.8333, 0.5, 0.1577], ["Ga", 0.0, 0.8333, 0.1577], ["Ga", 1.0, 0.3333, 0.1577], ["N", 0.0, 0.5, 0.1707], ["N", 0.1667, 0.8333, 0.1707], ["N", 0.0, 0.0, 0.1707], ["N", 0.1667, 0.3333, 0.1707], ["N", 0.3333, 0.6667, 0.1707], ["N", 0.3333, 0.1667, 0.1707], ["N", 0.5, 0.5, 0.1707], ["N", 0.6667, 0.8333, 0.1707], ["N", 0.5, 0.0, 0.1707], ["N", 0.6667, 0.3333, 0.1707], ["N", 0.8333, 0.6667, 0.1707], ["N", 0.8333, 0.1667, 0.1707], ["Ga", 0.0, 0.5, 0.2103], ["Ga", 0.1667, 0.8333, 0.2103], ["Ga", 0.0, 0.0, 0.2103], ["Ga", 0.1667, 0.3333, 0.2103], ["Ga", 0.3333, 0.6667, 0.2103], ["Ga", 0.3333, 0.1667, 0.2103], ["Ga", 0.5, 0.5, 0.2103], ["Ga", 0.6667, 0.8333, 0.2103], ["Ga", 0.5, 0.0, 0.2103], ["Ga", 0.6667, 0.3333, 0.2103], ["Ga", 0.8333, 0.6667, 0.2103], ["Ga", 0.8333, 0.1667, 0.2103], ["N", 0.1667, 0.6667, 0.2233], ["N", 0.3333, 1.0, 0.2233], ["N", 0.1667, 0.1667, 0.2233], ["N", 0.3333, 0.5, 0.2233], ["N", 0.5, 0.8333, 0.2233], ["N", 0.5, 0.3333, 0.2233], ["N", 0.6667, 0.6667, 0.2233], ["N", 0.8333, 1.0, 0.2233], ["N", 0.6667, 0.1667, 0.2233], ["N", 0.8333, 0.5, 0.2233], ["N", 0.0, 0.8333, 0.2233], ["N", 1.0, 0.3333, 0.2233], ["H", 0.3333, 1.0, 0.2439], ["H", 0.1667, 0.1667, 0.2439], ["H", 0.3333, 0.5, 0.2439], ["H", 0.5, 0.8333, 0.2439], ["H", 0.6667, 0.6667, 0.2439], ["H", 0.6667, 0.1667, 0.2439], ["H", 0.8333, 0.5, 0.2439], ["H", 0.0, 0.8333, 0.2439], ["H", 1.0, 0.3333, 0.2439], ["O", 0.3082, 0.5158, 0.7206], ["O", 0.9122, 0.0217, 0.816], ["Nd", 0.9171, 0.3064, 0.6355], ["O", 0.6092, 0.3111, 0.9627], ["Nd", 0.0759, 0.42, 0.7485], ["O", 0.6554, 0.1642, 0.7133], ["O", 0.2314, 0.3311, 0.9641], ["O", 0.2169, 0.9004, 0.7977], ["O", 0.0938, 0.2585, 0.8632], ["O", 0.4605, 0.7316, 0.8063], ["O", 0.9638, 0.8679, 0.7681], ["Nd", 0.0361, 0.0655, 0.6936], ["O", 0.4189, 0.9736, 0.8999], ["O", 0.2017, 0.074, 0.9067], ["Nd", 0.9867, 0.8466, 0.8155], ["Nd", 0.883, 0.0237, 0.7589], ["O", 0.337, 0.1549, 0.6023], ["Nd", 0.0338, 0.4615, 0.8761], ["O", 0.8434, 0.6852, 0.608], ["Nd", 0.1977, 0.6698, 0.8073], ["O", 0.2337, 0.7156, 0.7545], ["O", 0.0451, 0.4417, 0.8289], ["Nd", 0.0994, 0.277, 0.8131], ["O", 0.6198, 0.1355, 0.8149], ["O", 0.0743, 0.2072, 0.7361], ["O", 0.6501, 0.2742, 0.604], ["Nd", 0.1835, 0.8973, 0.7503], ["O", 0.67, 0.9663, 0.8619], ["O", 0.5536, 0.3968, 0.7106], ["Nd", 0.0374, 0.2096, 0.9388], ["O", 0.8252, 0.2781, 0.9022], ["Nd", 0.3844, 0.3449, 0.7459], ["Nd", 0.66, 0.9525, 0.8148], ["Nd", 0.4393, 0.7132, 0.7567], ["O", 0.2172, 0.0614, 0.8455], ["O", 0.7202, 0.6042, 0.9128], ["Nd", 0.8179, 0.4312, 0.6973], ["Nd", 0.6541, 0.1908, 0.7589], ["O", 0.9158, 0.2448, 0.7813], ["Nd", 0.6617, 0.9787, 0.9327], ["O", 0.2072, 0.8468, 0.6083], ["Nd", 0.3252, 0.2663, 0.8743], ["O", 0.2081, 0.0286, 0.7098], ["O", 0.2378, 0.5553, 0.9013], ["Nd", 0.7968, 0.593, 0.764], ["O", 0.6807, 0.8213, 0.9623], ["O", 0.2268, 0.7215, 0.8539], ["O", 0.3209, 0.2943, 0.7945], ["Nd", 0.6194, 0.187, 0.8744], ["O", 0.6197, 0.7691, 0.6682], ["O", 0.0002, 0.4942, 0.9598], ["O", 0.7834, 0.5861, 0.6644], ["Nd", 0.427, 0.7183, 0.874], ["Nd", 0.8156, 0.385, 0.8142], ["Nd", 0.2045, 0.6727, 0.9392], ["O", 0.8101, 0.9273, 0.7142], ["O", 0.1767, 0.2842, 0.6701], ["Nd", 0.9104, 0.0241, 0.8695], ["O", 0.882, 0.0014, 0.9148], ["O", 0.3714, 0.6508, 0.9639], ["O", 0.1703, 0.8547, 0.9596], ["Nd", 0.9476, 0.8303, 0.9346], ["O", 0.4155, 0.2044, 0.6521], ["O", 0.8364, 0.1566, 0.9617], ["Nd", 0.2615, 0.5039, 0.6767], ["O", 0.0221, 0.0213, 0.9633], ["Nd", 0.4411, 0.1464, 0.6952], ["O", 0.7333, 0.2862, 0.6593], ["Nd", 0.4472, 0.0456, 0.6251], ["O", 0.4065, 0.1249, 0.7548], ["O", 0.6187, 0.9557, 0.5943], ["O", 0.7354, 0.6611, 0.8174], ["Nd", 0.3892, 0.1027, 0.9366], ["Nd", 0.0149, 0.7045, 0.6373], ["Nd", 0.6686, 0.999, 0.6845], ["O", 0.6377, 0.9522, 0.7648], ["O", 0.0396, 0.6831, 0.9078], ["Nd", 0.6132, 0.417, 0.634], ["O", 0.9711, 0.0093, 0.6031], ["Nd", 0.5442, 0.6066, 0.9421], ["O", 0.5122, 0.5068, 0.6073], ["Nd", 0.7215, 0.5905, 0.8672], ["O", 0.2321, 0.4861, 0.783], ["O", 0.8115, 0.6416, 0.9628], ["Nd", 0.5005, 0.5281, 0.8102], ["Nd", 0.1744, 0.1564, 0.6294], ["O", 0.5253, 0.2764, 0.9048], ["O", 0.8579, 0.0782, 0.6561], ["O", 0.9315, 0.8215, 0.8644], ["Nd", 0.6944, 0.6664, 0.6999], ["O", 0.5481, 0.7541, 0.9126], ["O", 0.5044, 0.2905, 0.8467], ["Nd", 0.7964, 0.8588, 0.6322], ["O", 0.6378, 0.3746, 0.7839], ["O", 0.4588, 0.9754, 0.6678], ["Nd", 0.395, 0.1393, 0.8092], ["O", 0.0043, 0.9118, 0.6542], ["O", 0.0418, 0.481, 0.6719], ["Nd", 0.7885, 0.4411, 0.9334], ["O", 0.1322, 0.3208, 0.608], ["O", 0.8098, 0.4391, 0.8587], ["O", 0.8548, 0.4113, 0.7441], ["O", 0.9626, 0.6158, 0.7972], ["O", 0.8705, 0.6544, 0.72], ["O", 0.9852, 0.5098, 0.6086], ["Nd", 0.1802, 0.8815, 0.878], ["O", 0.4958, 0.9933, 0.961], ["O", 0.5524, 0.5777, 0.7597], ["O", 0.4719, 0.5396, 0.8578]]}, "structure_after_r2scan": {"lattice_angstrom": [[9.567, 5.524, 0.0], [-9.567, 5.524, 0.0], [0.0, 0.0, 49.396]], "sites_fractional": [["Ga", 0.9898, 0.4932, 0.5711], ["Ga", 0.176, 0.8365, 0.5718], ["Ga", 0.9988, 0.9972, 0.5691], ["Ga", 0.1521, 0.3238, 0.5712], ["Ga", 0.3228, 0.6566, 0.5615], ["Ga", 0.3326, 0.1665, 0.5666], ["Ga", 0.4989, 0.5008, 0.5712], ["Ga", 0.6646, 0.8459, 0.567], ["Ga", 0.5157, 0.9979, 0.5645], ["Ga", 0.659, 0.3275, 0.5681], ["Ga", 0.8352, 0.6697, 0.572], ["Ga", 0.8133, 0.1479, 0.5666], ["N", 0.1581, 0.6612, 0.556], ["N", 0.3423, 0.9978, 0.5558], ["N", 0.1629, 0.1654, 0.5552], ["N", 0.325, 0.4903, 0.5565], ["N", 0.4899, 0.8202, 0.5529], ["N", 0.4974, 0.3363, 0.5548], ["N", 0.6678, 0.6741, 0.5576], ["N", 0.8356, 0.9973, 0.5533], ["N", 0.6658, 0.1706, 0.5519], ["N", 0.8275, 0.4997, 0.5568], ["N", 0.0062, 0.8323, 0.5571], ["N", 0.9862, 0.3249, 0.5569], ["Ga", 0.163, 0.6664, 0.5157], ["Ga", 0.3337, 0.9992, 0.516], ["Ga", 0.1653, 0.1664, 0.5161], ["Ga", 0.3326, 0.4959, 0.5158], ["Ga", 0.4999, 0.8324, 0.5137], ["Ga", 0.5, 0.3339, 0.5158], ["Ga", 0.6677, 0.6675, 0.517], ["Ga", 0.8348, 0.0003, 0.5146], ["Ga", 0.6677, 0.1687, 0.5138], ["Ga", 0.8324, 0.5003, 0.5169], ["Ga", 0.0005, 0.8328, 0.5171], ["Ga", 0.9983, 0.3326, 0.5168], ["N", 0.0, 0.5, 0.5025], ["N", 0.1667, 0.8333, 0.5025], ["N", 0.0, 0.0, 0.5025], ["N", 0.1667, 0.3333, 0.5025], ["N", 0.3333, 0.6667, 0.5025], ["N", 0.3333, 0.1667, 0.5025], ["N", 0.5, 0.5, 0.5025], ["N", 0.6667, 0.8333, 0.5025], ["N", 0.5, 0.0, 0.5025], ["N", 0.6667, 0.3333, 0.5025], ["N", 0.8333, 0.6667, 0.5025], ["N", 0.8333, 0.1667, 0.5025], ["Ga", 0.0, 0.5, 0.4629], ["Ga", 0.1667, 0.8333, 0.4629], ["Ga", 0.0, 0.0, 0.4629], ["Ga", 0.1667, 0.3333, 0.4629], ["Ga", 0.3333, 0.6667, 0.4629], ["Ga", 0.3333, 0.1667, 0.4629], ["Ga", 0.5, 0.5, 0.4629], ["Ga", 0.6667, 0.8333, 0.4629], ["Ga", 0.5, 0.0, 0.4629], ["Ga", 0.6667, 0.3333, 0.4629], ["Ga", 0.8333, 0.6667, 0.4629], ["Ga", 0.8333, 0.1667, 0.4629], ["N", 0.1667, 0.6667, 0.4499], ["N", 0.3333, 1.0, 0.4499], ["N", 0.1667, 0.1667, 0.4499], ["N", 0.3333, 0.5, 0.4499], ["N", 0.5, 0.8333, 0.4499], ["N", 0.5, 0.3333, 0.4499], ["N", 0.6667, 0.6667, 0.4499], ["N", 0.8333, 1.0, 0.4499], ["N", 0.6667, 0.1667, 0.4499], ["N", 0.8333, 0.5, 0.4499], ["N", 0.0, 0.8333, 0.4499], ["N", 1.0, 0.3333, 0.4499], ["Ga", 0.1667, 0.6667, 0.4103], ["Ga", 0.3333, 1.0, 0.4103], ["Ga", 0.1667, 0.1667, 0.4103], ["Ga", 0.3333, 0.5, 0.4103], ["Ga", 0.5, 0.8333, 0.4103], ["Ga", 0.5, 0.3333, 0.4103], ["Ga", 0.6667, 0.6667, 0.4103], ["Ga", 0.8333, 1.0, 0.4103], ["Ga", 0.6667, 0.1667, 0.4103], ["Ga", 0.8333, 0.5, 0.4103], ["Ga", 0.0, 0.8333, 0.4103], ["Ga", 1.0, 0.3333, 0.4103], ["N", 0.0, 0.5, 0.3973], ["N", 0.1667, 0.8333, 0.3973], ["N", 0.0, 0.0, 0.3973], ["N", 0.1667, 0.3333, 0.3973], ["N", 0.3333, 0.6667, 0.3973], ["N", 0.3333, 0.1667, 0.3973], ["N", 0.5, 0.5, 0.3973], ["N", 0.6667, 0.8333, 0.3973], ["N", 0.5, 0.0, 0.3973], ["N", 0.6667, 0.3333, 0.3973], ["N", 0.8333, 0.6667, 0.3973], ["N", 0.8333, 0.1667, 0.3973], ["Ga", 0.0, 0.5, 0.3577], ["Ga", 0.1667, 0.8333, 0.3577], ["Ga", 0.0, 0.0, 0.3577], ["Ga", 0.1667, 0.3333, 0.3577], ["Ga", 0.3333, 0.6667, 0.3577], ["Ga", 0.3333, 0.1667, 0.3577], ["Ga", 0.5, 0.5, 0.3577], ["Ga", 0.6667, 0.8333, 0.3577], ["Ga", 0.5, 0.0, 0.3577], ["Ga", 0.6667, 0.3333, 0.3577], ["Ga", 0.8333, 0.6667, 0.3577], ["Ga", 0.8333, 0.1667, 0.3577], ["N", 0.1667, 0.6667, 0.3447], ["N", 0.3333, 1.0, 0.3447], ["N", 0.1667, 0.1667, 0.3447], ["N", 0.3333, 0.5, 0.3447], ["N", 0.5, 0.8333, 0.3447], ["N", 0.5, 0.3333, 0.3447], ["N", 0.6667, 0.6667, 0.3447], ["N", 0.8333, 1.0, 0.3447], ["N", 0.6667, 0.1667, 0.3447], ["N", 0.8333, 0.5, 0.3447], ["N", 0.0, 0.8333, 0.3447], ["N", 1.0, 0.3333, 0.3447], ["H", 0.3333, 1.0, 0.3241], ["H", 0.1667, 0.1667, 0.3241], ["H", 0.3333, 0.5, 0.3241], ["H", 0.5, 0.8333, 0.3241], ["H", 0.6667, 0.6667, 0.3241], ["H", 0.6667, 0.1667, 0.3241], ["H", 0.8333, 0.5, 0.3241], ["H", 0.0, 0.8333, 0.3241], ["H", 1.0, 0.3333, 0.3241], ["Ga", 0.999, 0.4986, 0.9964], ["Ga", 0.1688, 0.8389, 0.9967], ["Ga", 0.0004, 0.9987, 0.0004], ["Ga", 0.18, 0.3379, 0.999], ["Ga", 0.3379, 0.67, 0.9996], ["Ga", 0.3296, 0.1681, 0.0068], ["Ga", 0.499, 0.5, 0.0081], ["Ga", 0.6711, 0.8375, 0.9991], ["Ga", 0.5068, 0.0027, 0.9969], ["Ga", 0.6625, 0.3283, 0.9982], ["Ga", 0.8338, 0.6609, 0.9996], ["Ga", 0.8418, 0.169, 0.9974], ["N", 0.167, 0.669, 0.0109], ["N", 0.3382, 0.0034, 0.0119], ["N", 0.1642, 0.1662, 0.0148], ["N", 0.3355, 0.5043, 0.0149], ["N", 0.5038, 0.8373, 0.0125], ["N", 0.5001, 0.333, 0.0143], ["N", 0.6686, 0.6675, 0.0131], ["N", 0.8357, 0.0011, 0.013], ["N", 0.6723, 0.168, 0.0116], ["N", 0.8311, 0.4928, 0.0122], ["N", 0.0004, 0.8305, 0.0125], ["N", 0.0093, 0.3375, 0.011], ["Ga", 0.1656, 0.6665, 0.051], ["Ga", 0.334, 0.9977, 0.0523], ["Ga", 0.1642, 0.1666, 0.0537], ["Ga", 0.331, 0.5006, 0.0538], ["Ga", 0.5007, 0.8343, 0.0518], ["Ga", 0.5018, 0.3329, 0.0543], ["Ga", 0.6696, 0.6697, 0.0531], ["Ga", 0.8336, 0.0009, 0.0521], ["Ga", 0.668, 0.1663, 0.0512], ["Ga", 0.8338, 0.4986, 0.0516], ["Ga", 0.0007, 0.833, 0.0519], ["Ga", 0.0007, 0.3342, 0.051], ["N", 0.0, 0.5, 0.0655], ["N", 0.1667, 0.8333, 0.0655], ["N", 0.0, 0.0, 0.0655], ["N", 0.1667, 0.3333, 0.0655], ["N", 0.3333, 0.6667, 0.0655], ["N", 0.3333, 0.1667, 0.0655], ["N", 0.5, 0.5, 0.0655], ["N", 0.6667, 0.8333, 0.0655], ["N", 0.5, 0.0, 0.0655], ["N", 0.6667, 0.3333, 0.0655], ["N", 0.8333, 0.6667, 0.0655], ["N", 0.8333, 0.1667, 0.0655], ["Ga", 0.0, 0.5, 0.1052], ["Ga", 0.1667, 0.8333, 0.1052], ["Ga", 0.0, 0.0, 0.1052], ["Ga", 0.1667, 0.3333, 0.1052], ["Ga", 0.3333, 0.6667, 0.1052], ["Ga", 0.3333, 0.1667, 0.1052], ["Ga", 0.5, 0.5, 0.1052], ["Ga", 0.6667, 0.8333, 0.1052], ["Ga", 0.5, 0.0, 0.1052], ["Ga", 0.6667, 0.3333, 0.1052], ["Ga", 0.8333, 0.6667, 0.1052], ["Ga", 0.8333, 0.1667, 0.1052], ["N", 0.1667, 0.6667, 0.1181], ["N", 0.3333, 1.0, 0.1181], ["N", 0.1667, 0.1667, 0.1181], ["N", 0.3333, 0.5, 0.1181], ["N", 0.5, 0.8333, 0.1181], ["N", 0.5, 0.3333, 0.1181], ["N", 0.6667, 0.6667, 0.1181], ["N", 0.8333, 1.0, 0.1181], ["N", 0.6667, 0.1667, 0.1181], ["N", 0.8333, 0.5, 0.1181], ["N", 0.0, 0.8333, 0.1181], ["N", 1.0, 0.3333, 0.1181], ["Ga", 0.1667, 0.6667, 0.1577], ["Ga", 0.3333, 1.0, 0.1577], ["Ga", 0.1667, 0.1667, 0.1577], ["Ga", 0.3333, 0.5, 0.1577], ["Ga", 0.5, 0.8333, 0.1577], ["Ga", 0.5, 0.3333, 0.1577], ["Ga", 0.6667, 0.6667, 0.1577], ["Ga", 0.8333, 1.0, 0.1577], ["Ga", 0.6667, 0.1667, 0.1577], ["Ga", 0.8333, 0.5, 0.1577], ["Ga", 0.0, 0.8333, 0.1577], ["Ga", 1.0, 0.3333, 0.1577], ["N", 0.0, 0.5, 0.1707], ["N", 0.1667, 0.8333, 0.1707], ["N", 0.0, 0.0, 0.1707], ["N", 0.1667, 0.3333, 0.1707], ["N", 0.3333, 0.6667, 0.1707], ["N", 0.3333, 0.1667, 0.1707], ["N", 0.5, 0.5, 0.1707], ["N", 0.6667, 0.8333, 0.1707], ["N", 0.5, 0.0, 0.1707], ["N", 0.6667, 0.3333, 0.1707], ["N", 0.8333, 0.6667, 0.1707], ["N", 0.8333, 0.1667, 0.1707], ["Ga", 0.0, 0.5, 0.2103], ["Ga", 0.1667, 0.8333, 0.2103], ["Ga", 0.0, 0.0, 0.2103], ["Ga", 0.1667, 0.3333, 0.2103], ["Ga", 0.3333, 0.6667, 0.2103], ["Ga", 0.3333, 0.1667, 0.2103], ["Ga", 0.5, 0.5, 0.2103], ["Ga", 0.6667, 0.8333, 0.2103], ["Ga", 0.5, 0.0, 0.2103], ["Ga", 0.6667, 0.3333, 0.2103], ["Ga", 0.8333, 0.6667, 0.2103], ["Ga", 0.8333, 0.1667, 0.2103], ["N", 0.1667, 0.6667, 0.2233], ["N", 0.3333, 1.0, 0.2233], ["N", 0.1667, 0.1667, 0.2233], ["N", 0.3333, 0.5, 0.2233], ["N", 0.5, 0.8333, 0.2233], ["N", 0.5, 0.3333, 0.2233], ["N", 0.6667, 0.6667, 0.2233], ["N", 0.8333, 1.0, 0.2233], ["N", 0.6667, 0.1667, 0.2233], ["N", 0.8333, 0.5, 0.2233], ["N", 0.0, 0.8333, 0.2233], ["N", 1.0, 0.3333, 0.2233], ["H", 0.3333, 1.0, 0.2439], ["H", 0.1667, 0.1667, 0.2439], ["H", 0.3333, 0.5, 0.2439], ["H", 0.5, 0.8333, 0.2439], ["H", 0.6667, 0.6667, 0.2439], ["H", 0.6667, 0.1667, 0.2439], ["H", 0.8333, 0.5, 0.2439], ["H", 0.0, 0.8333, 0.2439], ["H", 1.0, 0.3333, 0.2439], ["O", 0.2968, 0.5458, 0.723], ["O", 0.8883, 0.0194, 0.8168], ["Nd", 0.9588, 0.3244, 0.6415], ["O", 0.6067, 0.3128, 0.9625], ["Nd", 0.0711, 0.4186, 0.7477], ["O", 0.6532, 0.1745, 0.7127], ["O", 0.2516, 0.3322, 0.9657], ["O", 0.1989, 0.9259, 0.8028], ["O", 0.0732, 0.2579, 0.8616], ["O", 0.469, 0.7383, 0.809], ["O", 0.9541, 0.8713, 0.7681], ["Nd", 0.0454, 0.0929, 0.6957], ["O", 0.4146, 0.9948, 0.8986], ["O", 0.2192, 0.1311, 0.9117], ["Nd", 0.9644, 0.8458, 0.8148], ["Nd", 0.8672, 0.0181, 0.7574], ["O", 0.3069, 0.132, 0.6023], ["Nd", 0.011, 0.4262, 0.8762], ["O", 0.8444, 0.6723, 0.6095], ["Nd", 0.1792, 0.6766, 0.8078], ["O", 0.2507, 0.7584, 0.7615], ["O", 0.0103, 0.4422, 0.83], ["Nd", 0.0723, 0.289, 0.8123], ["O", 0.6208, 0.1622, 0.8224], ["O", 0.0402, 0.2078, 0.7349], ["O", 0.6268, 0.272, 0.6035], ["Nd", 0.1976, 0.9302, 0.7556], ["O", 0.6525, 0.9619, 0.8613], ["O", 0.5739, 0.4046, 0.7118], ["Nd", 0.0683, 0.1894, 0.9378], ["O", 0.8025, 0.2313, 0.8996], ["Nd", 0.431, 0.346, 0.7519], ["Nd", 0.6541, 0.9743, 0.8143], ["Nd", 0.4335, 0.7169, 0.7609], ["O", 0.2759, 0.1032, 0.8524], ["O", 0.7102, 0.6191, 0.9151], ["Nd", 0.804, 0.451, 0.6984], ["Nd", 0.6738, 0.2063, 0.758], ["O", 0.8939, 0.2326, 0.78], ["Nd", 0.6847, 0.007, 0.9317], ["O", 0.2149, 0.8339, 0.6084], ["Nd", 0.3506, 0.2961, 0.8763], ["O", 0.2368, 0.0879, 0.7165], ["O", 0.2179, 0.5651, 0.8989], ["Nd", 0.8065, 0.6051, 0.7625], ["O", 0.6807, 0.8301, 0.9621], ["O", 0.2413, 0.7585, 0.8521], ["O", 0.3254, 0.3131, 0.7971], ["Nd", 0.6111, 0.1834, 0.8736], ["O", 0.5877, 0.7652, 0.6722], ["O", 0.9876, 0.503, 0.9588], ["O", 0.7722, 0.6282, 0.6647], ["Nd", 0.4226, 0.7346, 0.8722], ["Nd", 0.783, 0.4245, 0.82], ["Nd", 0.1857, 0.6728, 0.9376], ["O", 0.8075, 0.9313, 0.7132], ["O", 0.1558, 0.3069, 0.669], ["Nd", 0.8899, 0.0277, 0.869], ["O", 0.8831, 0.9927, 0.9142], ["O", 0.35, 0.6501, 0.9635], ["O", 0.185, 0.8625, 0.9599], ["Nd", 0.9322, 0.8228, 0.9341], ["O", 0.4278, 0.2323, 0.6514], ["O", 0.8635, 0.1627, 0.961], ["Nd", 0.2809, 0.5384, 0.6785], ["O", 0.0297, 0.0115, 0.9642], ["Nd", 0.446, 0.1606, 0.6935], ["O", 0.7725, 0.3465, 0.657], ["Nd", 0.4494, 0.0685, 0.6245], ["O", 0.4192, 0.13, 0.7627], ["O", 0.6538, 0.9958, 0.5913], ["O", 0.7388, 0.6346, 0.8206], ["Nd", 0.3989, 0.1136, 0.9355], ["Nd", 0.0314, 0.6832, 0.6353], ["Nd", 0.6656, 0.9993, 0.6841], ["O", 0.6299, 0.9571, 0.7654], ["O", 0.0423, 0.7261, 0.9094], ["Nd", 0.6331, 0.4393, 0.6337], ["O", 0.9675, 0.9928, 0.6053], ["Nd", 0.5279, 0.6343, 0.9406], ["O", 0.5103, 0.5061, 0.6073], ["Nd", 0.7179, 0.6002, 0.8694], ["O", 0.2064, 0.4958, 0.7857], ["O", 0.8126, 0.6384, 0.9633], ["Nd", 0.5028, 0.5344, 0.8137], ["Nd", 0.1687, 0.1585, 0.6309], ["O", 0.5351, 0.2969, 0.9042], ["O", 0.8576, 0.0822, 0.6582], ["O", 0.9349, 0.8423, 0.8631], ["Nd", 0.6795, 0.677, 0.7031], ["O", 0.5323, 0.7837, 0.9125], ["O", 0.539, 0.3571, 0.8432], ["Nd", 0.8242, 0.851, 0.6394], ["O", 0.6305, 0.3813, 0.7803], ["O", 0.4683, 0.9997, 0.6668], ["Nd", 0.4007, 0.1591, 0.8119], ["O", 0.0378, 0.9486, 0.658], ["O", 0.0789, 0.5364, 0.6678], ["Nd", 0.768, 0.4534, 0.9329], ["O", 0.1181, 0.309, 0.6076], ["O", 0.8072, 0.4507, 0.8673], ["O", 0.8656, 0.4279, 0.743], ["O", 0.9584, 0.6307, 0.7977], ["O", 0.863, 0.6647, 0.7195], ["O", 0.9933, 0.5021, 0.6082], ["Nd", 0.1848, 0.8956, 0.8769], ["O", 0.5144, 0.0113, 0.9601], ["O", 0.5663, 0.5931, 0.7603], ["O", 0.4783, 0.5605, 0.8611]]}, "definitions": "The barrier for holes is the channel's valence edge less the insulator's, and that for electrons is the insulator's conduction edge less the channel's. By our own rule, the glass's valence edge passes over one filled level for every 20 anions, which in oxides usually puts it 0.2 to 0.7 eV under the highest, and with nitrogen can put it further. Its conduction edge passes over up to as many empty levels that are spread over fewer than ten atoms.", "run_times": ["r²SCAN and HSE06 on the channel's crystal in our DFT code (4 atoms): 11 s on 16 vCPUs (Intel Xeon).", "melt, quench and vibrations of the glass with PET-MAD, 6 runs (95 atoms): 1,860 to 2,078 s each on 4 vCPUs (AMD EPYC).", "r²SCAN relaxation of the glass in our DFT code, 6 runs (95 atoms): 143 to 691 s each on 16 vCPUs (AMD EPYC, Intel Xeon).", "levels of the glass in our DFT code, once with HSE06 and twice with dielectric-dependent PBE0, 6 runs (95 atoms): 255 to 420 s each on 16 vCPUs (AMD EPYC, Intel Xeon).", "melt and quench of the insulator on the channel with PET-MAD, 10 runs (277 atoms): 751 to 1,693 s each on 16 vCPUs (AMD EPYC, Intel Xeon).", "r²SCAN relaxation of the stack in our DFT code, 10 runs (367 atoms): 500 to 1,508 s each on 16 vCPUs (AMD EPYC, Intel Xeon)."]}